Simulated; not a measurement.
{"formula": "Ti3Fe2Sn3", "space_group": "P-62m", "property": "altermagnetism and spin splitting", "method": {"name": "r²SCAN", "program": "dft", "known_error": "Its classing of a given order agreed with a second analysis for all 137 antiferromagnets in our tests, and r²SCAN overstated the largest splitting by 40% in the one metal that we set against photoemission (Yang et al., arXiv:2405.12575)."}, "notes": ["The remaining notes are on the crystal's structure and ground state.", "r²SCAN puts the magnetic metals Cr, Fe and Co too low in energy beside many of their compounds, so one that has been made can seem unstable, most of all where that element is among its competing phases.", "r²SCAN can give a metal moments that are too large, or that the real one lacks, and can choose the wrong order."], "structure": {"cell": {"a": 7.111, "c": 3.138}, "sites": [["Ti", "3f", 0.4027, 0, 0], ["Fe", "2d", "1/3", "2/3", 0.5], ["Sn", "3g", 0.7432, 0, 0.5]], "relaxed_in": "r²SCAN", "starting_structure": "a calculated one from the Alexandria database"}, "values": {"is_altermagnet": true, "largest_spin_moment_within_a_sphere_μB": 2.16, "wave_type": "i", "mean_splitting_in_the_top_1_eV_of_filled_states_eV": 0.013, "mean_splitting_in_the_bottom_1_eV_of_empty_states_eV": 0.014, "largest_splitting_in_those_filled_states_eV": 0.11, "largest_spin_polarisation_of_a_current_percent": 0, "is_clearly_below_other_sorts_of_order": null, "best_other_order_less_best_altermagnet_meV_per_magnetic_atom": 46}, "ground_state": {"method": "r²SCAN", "program": "dft", "energy_above_hull_meV_per_atom": 95, "magnetic_order": "antiferromagnetic"}, "notes_on_the_results": {"notes": ["In the calculated order, spins are parallel out to 3.14 Å, and opposed in all of the Fe–Fe pairs at 4.11 Å and in all at 5.17 Å. The real crystal's pattern can be another.", "It is an altermagnet, of i-wave type. No translation or inversion takes one spin's atoms to the other's, but a twofold rotation does. So the two spins' bands are split, with a sign that changes across six surfaces through Γ. Of the orders that were searched, the best that isn't an altermagnet lies 47 meV per Fe higher. That compares the best order of each sort on the structure and k-points of the search's rougher runs, and so leaves out what each gains by relaxing. An order that alternates from cell to cell is no altermagnet. For each of the 3 distinct ways to double the cell, the one that is most like this order was also run, with no atom moved from this order's own relaxed structure. The lowest of those, which alternates across the (100) planes, lies 46 meV per Fe higher. The energy that is given for the best other order counts the lowest of the doubled cells too.", "The splittings leave out spin–orbit coupling, and are between each band and the same band of the other spin at its k-point. A mean splitting is over a mesh of 1,009 k-points that is skewed to keep off the planes where symmetry allows no splitting. The largest splitting found in the top 1 eV of the filled states is 0.11 eV, between −0.45 and −0.34 eV from the Fermi level, at a point near k = (0.26, 0.14, 0.21). Bands are paired in order of energy, which understates a splitting where they cross. By its symmetry, a current is unpolarised in every direction. Here k is in the reciprocal axes of the conventional cell."]}, "run_times": {"this_property": ["r²SCAN single point with band energies (8 atoms, 784 k-points, bands at 504 k-points, spin-polarised): 37 s on 16 vCPUs (Intel Xeon).", "r²SCAN single point, 2 runs (spin-polarised): 79 s (8 atoms, 432 k-points) and 2.5 min (16 atoms, 6×6×6 k-mesh) on 4 vCPUs (Intel Xeon).", "r²SCAN single point, 2 runs (16 atoms, 216 k-points, spin-polarised): 45 to 53 s each on 16 vCPUs (Intel Xeon).", "Together these used 51 vCPU-minutes."]}}